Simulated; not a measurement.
{"formula": "RbBe2P3O10", "space_group": "C2/c", "property": "point defect", "of": {"defect": "Pr on Rb's site"}, "method": {"name": "r²SCAN supercell at one k-point, searched from several starting structures in PBEsol, corrected for its size, and set against HSE06's band edges, with the 4f electrons of Pr held in the core, as many as Pr³⁺ has", "program": "VASP 6.6.1, with our DFT code for the band edges and the permittivity, and pydefect 0.10.1 for the correction", "known_error": "This sort of defect wasn't checked systematically, but donors' levels deeper than 0.1 eV were 0.4 eV from measured ones on average, and anion vacancies' 0.6 eV; any level at which the 4f shell of Pr gains or loses an electron is missing, and so is any charge that needs one; formation energies were 0.5 eV off for Schottky and Frenkel pairs, nearly all in halides, and a like calculation of neutral oxygen vacancies was 0.8 eV off."}, "notes": ["Charges from +2 to −4 were calculated, in a supercell of 128 atoms whose images lie 12.2 Å apart. There, at one mean-value k-point, away from Γ, VASP relaxed 29 defect structures with PBEsol, and then, with r²SCAN, the best at each charge that the defect held. A relaxation stops, often at its first step in the second functional, once it is predicted to gain under 4 meV more in the first or 8 meV in the second, and that gain is counted. One that runs out of steps may have up to 50 meV left. The size correction (after Kumagai and Oba) uses a static permittivity of 4.7 to 6.1 by axis.", "Only the nearest neighbours are listed, so longer bonds may be left out.", "The remaining notes are on the crystal's structure and ground state.", "The gap in r²SCAN is typically 20 to 30% too narrow, by our tests."], "caution": "Some of these results are doubtful; see the notes after them.", "values": {"stable_charges": null, "transition_levels": null, "formation_energy_with_fermi_level_at_valence_band_top_eV": null, "formation_energy_with_fermi_level_in_mid_gap_eV": null}, "structure": {"cell": {"a": 12.213, "b": 8.715, "c": 8.956, "beta": 117.4}, "sites": [["Rb", "4e", 0, 0.2001, 0.25], ["Be", "8f", 0.2438, 0.0438, 0.0623], ["P", "4e", 0, 0.6188, 0.25], ["P", "8f", 0.1828, 0.1849, 0.7467], ["O", "8f", 0.0486, 0.2709, 0.6523], ["O", "8f", 0.106, 0.4727, 0.8763], ["O", "8f", 0.1707, 0.0675, 0.8625], ["O", "8f", 0.1955, 0.115, 0.6018], ["O", "8f", 0.2246, 0.1893, 0.1629]], "relaxed_in": "r²SCAN", "starting_structure": "a measured one from the Crystallography Open Database"}, "ground_state": {"method": "r²SCAN", "program": "our DFT code", "energy_above_hull_meV_per_atom": 0, "magnetic_order": "none"}, "notes_on_the_results": {"notes": ["The band edges are HSE06's, by our DFT code, 7.6 eV apart. Aligned by the mean electrostatic potential, HSE06's valence-band top lies 0.87 eV below r²SCAN's, and its conduction-band bottom 0.31 eV above r²SCAN's, whose gap is 6.42 eV with the supercell's settings. Unless it is said below, a deep level stays put while those edges move, so its depth changes by that edge's shift.", "The defect's levels aren't settled, since at a charge of −2 and −4 the whole cell rearranged. Started from the same rearrangement, the perfect supercell gains nothing that matters in PBEsol, so the rearrangement is the defect's own, and reaches too far for this cell.", "The study goes on without counting those runs of the defect, so none of the numbers below is settled. As the Fermi level rises through the gap, the defect's charge goes from +2 to +1, then 0, then −1, then −3. (+2/+1) lies 4.18 eV above the valence-band top and 3.41 eV below the conduction-band bottom. (+1/0) lies 4.81 eV above the valence-band top and 2.79 eV below the conduction-band bottom. (0/−1) lies 5.91 eV above the valence-band top and 1.69 eV below the conduction-band bottom. (−1/−3) lies 6.63 eV above the valence-band top and 0.97 eV below the conduction-band bottom. It takes more than one electron at once (negative U), and there the charge −2 lies 1.49 eV higher.", "At a charge of +2, it has 6 O at 2.36 to 3.39 Å, where Rb had 10 O at 2.98 to 3.43 Å (of which 4 O are now 3.43 to 3.68 Å away), and lies 0.6 Å off the site. At a charge of +1, with one unpaired electron and 94% of the atoms' spin on one Pr, it has 6 O at 2.53 to 3.19 Å, where Rb had 10 O at 2.98 to 3.43 Å (of which 4 O are now 3.54 to 3.86 Å away), and lies 0.6 Å off the site. At a charge of 0, it has 6 O at 2.38 to 3.49 Å and 1 P at 2.81 Å, where Rb had 10 O at 2.98 to 3.43 Å (of which 4 O are now 3.38 to 3.63 Å away), and lies 0.5 Å off the site, and one P atom has moved 1.3 Å towards the defect's site. At a charge of −1, with one unpaired electron and 91% of the atoms' spin on one Pr, it has 6 O at 2.43 to 3.19 Å and 1 P at 2.91 Å, where Rb had 10 O at 2.98 to 3.43 Å (of which 4 O are now 3.47 to 3.97 Å away), and lies 0.7 Å off the site, and one P atom has moved 1.2 Å towards the defect's site. At a charge of −3, with one unpaired electron and 81% of the atoms' spin on one Pr, it has 4 O at 2.37 to 2.70 Å, where Rb had 10 O at 2.98 to 3.43 Å (of which 6 O are now 3.76 to 4.77 Å away), and lies 1.3 Å off the site, and 2 O atoms have moved 1.3 to 1.6 Å away from the defect's site.", "Formation energy, not settled: 3.65 eV with the Fermi level in mid-gap (−3.95 eV at the valence-band top and 1.42 eV at the conduction-band bottom), under the conditions of growth that favour the defect most, with chemical potentials, counted from the elements at 0 K, of −6.52 eV for Pr and −3.37 eV for Rb, in equilibrium with elemental P, solid BeP₂O₆ from the Materials Project, solid Be₃(PO₄)₂ (structure by analogy) and solid PrPO₄ from the Materials Project. Where the energy is below zero, the defect would form until it had moved the Fermi level. The competing phases have Pr only as trivalent, so a real phase with another valence could raise the defect's least cost.", "At a charge of +1 the defect can capture a hole from the valence-band top, which frees 4.18 eV. Its luminescence isn't settled, since its levels aren't, so these numbers are only for information. The atoms then move, by 3.8 amu^½ Å in mass-weighted distance, and give 0.92 eV to phonons, so the emission peaks at 3.27 eV. Of that relaxation, 0.41 eV is the correction for the cell's size, mostly for the ions' polarisation beyond it. The motion and its forces are only those within the cell. By the forces that set off that motion, the phonons' mean energy is 83 meV, and so the Huang–Rhys factor is 11. That makes the band 0.65 eV wide at half its height in the cold, and 0.68 eV at 300 K. The two states' parabolas cross 2.9 eV up, which is the classical barrier to capture without light. Any error in HSE06's gap passes into these energies.", "At a charge of −2 and −4 at least one starting structure didn't settle, or rearranged the whole cell, and is left out. The 4f electrons of Pr are held in the core, so any band edge, level or trapping that they would bring is left out.", "These further numbers aren't settled. States at a charge of −2 and −4 aren't counted, since the whole cell rearranged. If they are counted, then by r²SCAN's own states, at +2, +1, 0, −1, −2, −3 and −4, (0/−2) lies 1.88 eV below the conduction-band bottom, and (−2/−4) lies 0.48 eV below the conduction-band bottom."]}, "run_times": {"this_property": ["Our DFT code, r²SCAN single point (32 atoms, 3×3×3 k-mesh): 12 s on 4 vCPUs (AMD EPYC).", "Our DFT code, HSE06 single point with band energies (32 atoms, 16 k-points, bands at 1 k-point): 68 s on 16 vCPUs (AMD EPYC).", "Our DFT code, r²SCAN single point with band energies (32 atoms, 48 k-points, bands at 4 k-points): 10 s on 16 vCPUs (AMD EPYC).", "Our DFT code, r²SCAN DFPT Γ-point phonons, permittivity and Born charges with their ground state (32 atoms, 3×3×3 k-mesh, further k-points of its own for the field's response): 52 s on 16 vCPUs (AMD EPYC).", "pydefect, finite-size charge corrections, 36 runs: 2 to 4 s each on 4 vCPUs, summing to 87 s.", "Its runs, timed or not, include those on the perfect crystal, and any on an element, but not those behind its hull of competing phases."]}}